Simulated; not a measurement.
{"formula": "C11H18N4O5SZn", "space_group": "P-1", "property": "Bader charges", "method": {"name": "r²SCAN+rVV10, with Bader's analysis of the density", "program": "our DFT code", "known_error": "In our tests on over 100 crystals, our DFT code's and VASP's mean charges of an element differed by 0.01 e in the median, and by about 0.3 e at most, in perchlorates, where our DFT code's match a calculation with all the electrons."}, "notes": ["Sites are numbered by element in the order of the structure's list, and are given only where an element's atoms differ by 0.05 e or more.", "A Bader charge is not an oxidation state: in a salt it's usually smaller, and in an alloy it also counts how the atoms share the space.", "Our own script averages the atoms' charges, and gives any maximum of the density on a bond between two like atoms of a non-metal or metalloid to those atoms.", "The remaining notes are on the crystal's structure and ground state.", "The gap in r²SCAN+rVV10 is typically 20 to 30% too narrow, by our tests."], "structure": {"cell": {"a": 8.747, "b": 9.82, "c": 10.079, "alpha": 79.1, "beta": 67.48, "gamma": 64.53}, "sites": [["N", "2i", 0.1099, 0.3948, 0.3486], ["N", "2i", 0.174, 0.8055, 0.8022], ["N", "2i", 0.2691, 0.3887, 0.3435], ["N", "2i", 0.3197, 0.8181, 0.8063], ["H", "2i", 0.0763, 0.1704, 0.772], ["H", "2i", 0.0606, 0.0912, 0.3932], ["H", "2i", 0.0675, 0.3083, 0.392], ["H", "2i", 0.0951, 0.3392, 0.0311], ["H", "2i", 0.1254, 0.8349, 0.49], ["H", "2i", 0.1173, 0.8333, 0.2381], ["H", "2i", 0.1537, 0.4943, 0.7977], ["H", "2i", 0.1534, 0.8105, 0.7071], ["H", "2i", 0.156, 0.1691, 0.1321], ["H", "2i", 0.2118, 0.1659, 0.9441], ["H", "2i", 0.2413, 0.4844, 0.6091], ["H", "2i", 0.2405, 0.32, 0.7167], ["H", "2i", 0.3935, 0.8525, 0.0958], ["H", "2i", 0.4075, 0.6677, 0.2679], ["H", "2i", 0.4408, 0.2938, 0.0222], ["H", "2i", 0.4565, 0.4912, 0.8419], ["H", "2i", 0.4975, 0.8966, 0.9147], ["H", "2i", 0.5005, 0.4878, 0.3452], ["Zn", "2i", 0.4688, 0.1987, 0.3669], ["C", "2i", 0.016, 0.5276, 0.2963], ["C", "2i", 0.0646, 0.7882, 0.9346], ["C", "2i", 0.0707, 0.7725, 0.1922], ["C", "2i", 0.1086, 0.2218, 0.042], ["C", "2i", 0.1202, 0.6135, 0.2535], ["C", "2i", 0.1447, 0.787, 0.0311], ["C", "2i", 0.1644, 0.4405, 0.7069], ["C", "2i", 0.278, 0.5208, 0.285], ["C", "2i", 0.3044, 0.8066, 0.9454], ["C", "2i", 0.4408, 0.5482, 0.2628], ["C", "2i", 0.4461, 0.8158, 0.986], ["O", "2i", 0.0466, 0.8137, 0.5834], ["O", "2i", 0.2461, 0.9268, 0.3439], ["O", "2i", 0.3341, 0.0703, 0.4496], ["O", "2i", 0.4308, 0.7989, 0.49], ["O", "2i", 0.4433, 0.0963, 0.7455], ["S", "2i", 0.3965, 0.9239, 0.38]], "relaxed_in": "r²SCAN+rVV10", "starting_structure": "a measured one from the Crystallography Open Database"}, "values": {"mean_charges_e": {"N": -0.86, "H": 0.17, "Zn": 1.34, "C": 0.17, "O": -1.38, "S": 4.06}, "charges_of_unlike_sites_e": {"N1": -0.89, "N2": -0.89, "N3": -0.84, "N4": -0.83, "H1": 0.05, "H2": 0.63, "H3": 0.54, "H4": 0.02, "H5": 0.63, "H6": 0.06, "H7": 0.02, "H8": 0.54, "H9": 0.04, "H10": 0.1, "H11": 0.04, "H12": 0.1, "H13": 0.07, "H14": 0.07, "H15": 0.03, "H16": 0.03, "H17": 0.06, "H18": 0.03, "C1": 0.46, "C2": 0.45, "C3": 0.05, "C4": -0.01, "C5": 0.01, "C6": 0.01, "C7": -0.01, "C8": 0.48, "C9": 0.48, "C10": -0.01, "C11": -0.02, "O1": -1.26, "O2": -1.43, "O3": -1.4, "O4": -1.4, "O5": -1.42}, "mean_basin_volumes_Å3": {"N": 12.6, "H": 5.5, "Zn": 11.0, "C": 9.8, "O": 16.8, "S": 3.5}}, "ground_state": {"method": "r²SCAN+rVV10", "program": "our DFT code", "energy_above_hull_meV_per_atom": 166, "magnetic_order": "none"}, "run_times": {"this_property": ["Our DFT code, r²SCAN+rVV10 single point with Bader charges (80 atoms, 80 k-points): 67 s on 16 vCPUs (AMD EPYC)."]}}